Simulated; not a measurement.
{"title": "The residual resistivity of OsAl (CsCl type) with a long-range order of 0.00", "composition, at.%": {"Al": 50.0, "Os": 50.0}, "the perfect crystal": "OsAl (CsCl type), Pm-3m (221)", "series": ["The residual resistivity of OsAl (CsCl type) as it loses its order", "The residual resistivity of aluminides with a long-range order of about 0"], "method": "The Kubo–Greenwood formula, summed by our own script on the levels and velocities of plane-wave PAW DFT in VASP 6.6.1, in PBEsol, r²SCAN and LDA, all on structures that PBEsol relaxed at 400 eV on 2×2×2 k-points. Each method has one self-consistent run on each cell, on 8 other inequivalent k-points, at 400 eV, with a Gaussian smearing of 0.1 eV and the PBE PAW datasets Al and Os. The moments are collinear and began parallel, but were free to turn over, and no other magnetic order was tried. Each spin's resistivity is fitted alone, and the two are combined in parallel, as if no spin flipped. PBEsol comes first, since r²SCAN tends to overestimate metals' moments. Since weak moments are easily lost, each run's charge first settled without spin, and moments of 1.2 μB on each Os then had 20 steps of plain mixing, before Pulay's. The atoms' relaxation had no spin. The perfect crystal was run without spin. A periodic cell conducts perfectly by itself, so each one's conductivity, as a mean over directions, was summed with an added scattering rate η of 0.1 to 0.5 eV (a Lorentzian's half width), and fitted to 1/(ρ + aη) + cη. The result is the cells' mean ρ, and the extrapolation is our own. The atoms are at rest, so it leaves out phonons, as well as grain boundaries, surfaces, spin–orbit coupling and localisation beyond the cell.", "structures found by": "Three supercells of different shapes each had 106 Al and 106 Os sites. In each, 53 random atoms of each element swapped places. The long-range order is 1 less the shares of each element's sites that hold the other, so that 0 is random. Each cell was shaken and relaxed on the learned potential PET-MAD, and PBEsol then relaxed its atoms and its cell. The disorder is frozen in, and wasn't annealed. We didn't calculate whether the crystal would hold so much, or would hold it in this form, so a real film may instead have other defects, clusters or a second phase.", "our tests": "We compared about 680 of our results with about 3 defects for each 100 sites, in PBEsol, with the dilute limit by another method and program, which they needn't match exactly. In hosts with ample carriers, about 530 defects with no spin gave a median of 0.99 times that limit, with four fifths between 0.78 and 1.22 times, and all between 0.3 and 2.5. Another 70 weak scatterers, whose limit is under 5 µΩ·cm, gave 0.8 to 2.3 times, and 34 that were run with spin 0.2 to 1.9. In semimetals and other hosts with few carriers, 46 gave 0.1 to 3.3 times. That leaves out the cases that we call unresolved and ten whose guests lay in another place, and no larger amount was compared. The functionals share these errors, so their spread is no bound on them.", "lab check": "This method narrowly passed its lab check on crystals. r²SCAN (or PBEsol, for three with moments) was off by a factor of 1.32 on average, where our limit for passing is 1.35, against the measured residual resistivities of 21 crystals with 2 to 26% of vacancies or solutes. It gave 0.6 to 1.3 times the measured value, but 3.5 times for one nitride whose perfect crystal is unstable. It put in the right order all ten pairs that differ only in amount, and whose measured values differ by over 20%. None had interstitials or exchanged atoms, and none was of NiAl, TiN, Ru, Mo, Rh or Ir.", "doubts": ["Some of these results are doubtful; see the notes after them."], "results": {"PBEsol": {"the residual resistivity, in µΩ·cm": 193, "the same from each cell alone, µΩ·cm": [189, 208, 184], "the same from η of 0.2 to 0.6 eV, µΩ·cm": 191, "the same for each spin alone, along the starting moments and against them, as a mean over the cells with spin, µΩ·cm": [390, 390], "states at the Fermi level, per eV and atom": 0.59, "the perfect crystal's states there": 0.64, "energy over the perfect crystal, eV per atom": 0.23, "mean and largest size of an atom's moment, μB": [0.0, 0.0], "each cell's net moment and the sum of its atoms' moments' sizes, μB": [[0.0, 0.0], [0.0, 0.0], [0.0, 0.0]]}, "r²SCAN": {"the residual resistivity, in µΩ·cm": 203, "the same from each cell alone, µΩ·cm": [197, 219, 192], "the same from η of 0.2 to 0.6 eV, µΩ·cm": 200, "the same for each spin alone, along the starting moments and against them, as a mean over the cells with spin, µΩ·cm": [410, 410], "states at the Fermi level, per eV and atom": 0.54, "the perfect crystal's states there": 0.61, "energy over the perfect crystal, eV per atom": 0.271, "mean and largest size of an atom's moment, μB": [0.0, 0.07], "each cell's net moment and the sum of its atoms' moments' sizes, μB": [[0.2, 0.2], [0.2, 0.2]]}, "LDA": {"the residual resistivity, in µΩ·cm": 191, "the same from each cell alone, µΩ·cm": [187, 205, 182], "the same from η of 0.2 to 0.6 eV, µΩ·cm": 189, "the same for each spin alone, along the starting moments and against them, as a mean over the cells with spin, µΩ·cm": [380, 380], "states at the Fermi level, per eV and atom": 0.59, "the perfect crystal's states there": 0.63, "energy over the perfect crystal, eV per atom": 0.239, "mean and largest size of an atom's moment, μB": [0.0, 0.0], "each cell's net moment and the sum of its atoms' moments' sizes, μB": [[0.0, 0.0], [0.0, 0.0], [0.0, 0.0]]}}, "the methods' range, as % of their mean": 6, "the relaxed cells, in PBEsol": {"density, g/cm³": 12.7, "the perfect crystal's density, g/cm³": 13.4, "swelling over the perfect crystal with as many sites, % by volume (unsure by 0.5 points or more)": 5.6, "the largest principal strain of any cell against the perfect crystal, at equal volumes, % (unsure by up to 2 points)": 10.5, "rms move of the atoms from their sites, Å": 0.46, "shortest and typical distance from an atom of the first element to the nearest of the second, Å": {"Al–Al": [2.5, 2.66], "Al–Os": [2.34, 2.57], "Os–Os": [2.44, 2.65]}}, "the first cell": {"vectors, Å": [[0.027, -12.661, 6.001], [2.775, -6.881, -13.09], [13.614, 3.273, 3.285]], "atoms, Å": [["Al", 2.97, -13.03, -9.75], ["Al", 4.19, -14.35, -4.94], ["Al", 2.92, -16.51, -4.08], ["Al", 4.09, -11.7, -5.43], ["Al", 4.09, -11.07, -1.79], ["Al", 2.96, -10.28, -10.4], ["Al", 4.27, -8.61, -8.6], ["Al", 2.72, -9.62, -6.53], ["Al", 3.96, -8.01, -4.74], ["Al", 2.51, -10.17, -3.85], ["Al", 2.66, -9.5, -0.03], ["Al", 4.11, -7.73, 1.54], ["Al", 3.99, -8.23, 4.26], ["Al", 2.82, -6.45, -9.6], ["Al", 4.2, -4.93, -7.82], ["Al", 2.65, -6.94, -6.96], ["Al", 4.06, -4.56, -1.6], ["Al", 2.75, -6.66, -0.61], ["Al", 2.89, -3.17, -6.2], ["Al", 2.77, -2.97, 0.19], ["Al", 4.18, -1.24, 1.84], ["Al", 5.46, -16.13, -6.66], ["Al", 5.62, -16.59, -3.96], ["Al", 6.98, -14.76, -2.53], ["Al", 6.75, -11.74, -5.38], ["Al", 6.83, -11.15, -1.76], ["Al", 5.38, -13.23, -0.74], ["Al", 5.66, -10.48, -10.19], ["Al", 6.9, -8.07, -4.87], ["Al", 6.64, -8.47, -1.99], ["Al", 6.87, -7.77, 1.38], ["Al", 5.48, -9.97, 2.57], ["Al", 6.9, -8.27, 4.21], ["Al", 8.22, -16.2, -6.65], ["Al", 9.4, -14.52, -4.93], ["Al", 7.11, -4.87, -7.77], ["Al", 5.56, -6.99, -6.81], ["Al", 5.29, -6.33, -3.12], ["Al", 6.79, -4.6, -1.47], ["Al", 5.48, -5.94, 3.19], ["Al", 5.62, -3.33, -6.09], ["Al", 6.82, -14.11, 1.41], ["Al", 6.7, -1.86, -1.88], ["Al", 8.12, -13.37, -7.22], ["Al", 9.63, -11.66, -5.51], ["Al", 9.65, -10.99, -1.71], ["Al", 8.33, -13.16, -0.75], ["Al", 9.37, -10.82, 4.76], ["Al", 8.25, -9.61, -6.68], ["Al", 8.26, -10.0, -3.74], ["Al", 9.49, -7.78, 1.52], ["Al", 12.31, -14.47, -5.02], ["Al", 8.37, -6.48, -9.65], ["Al", 9.58, -5.37, -5.39], ["Al", 8.34, -6.42, -3.14], ["Al", 9.58, -4.57, -1.58], ["Al", 9.66, -14.12, 1.43], ["Al", 8.07, -3.65, -3.78], ["Al", 9.38, -1.86, -1.93], ["Al", 8.23, -6.54, 5.8], ["Al", 12.33, -11.65, -5.57], ["Al", 10.99, -12.64, -3.35], ["Al", 11.03, -13.14, -0.65], ["Al", 12.29, -11.61, 1.19], ["Al", 12.33, -10.9, 4.59], ["Al", 12.06, -7.97, -4.89], ["Al", 12.23, -8.49, -2.18], ["Al", 10.94, -9.47, -0.03], ["Al", 12.43, -7.77, 1.65], ["Al", 10.83, -9.93, 2.67], ["Al", 10.79, -9.14, 6.41], ["Al", 12.32, -4.84, -8.06], ["Al", 10.93, -6.64, -0.68], ["Al", 10.91, -6.07, 3.31], ["Al", 11.02, -6.36, 5.91], ["Al", 11.1, -3.14, -6.38], ["Al", 11.16, -3.75, -3.75], ["Al", 12.29, -1.96, -2.09], ["Al", 10.87, -3.08, 0.2], ["Al", 10.79, -3.42, 2.83], ["Al", 12.28, -1.7, 4.23], ["Al", 10.79, -0.24, -0.19], ["Al", 12.26, 1.3, 1.49], ["Al", 15.05, -4.96, -8.14], ["Al", 15.15, -14.92, -2.58], ["Al", 13.84, -12.74, -3.4], ["Al", 15.09, -10.97, -1.72], ["Al", 13.68, -13.33, -0.64], ["Al", 15.11, -11.45, 1.06], ["Al", 1.6, -14.09, 1.34], ["Al", 13.63, -9.64, -6.61], ["Al", 15.01, -7.97, -4.88], ["Al", 13.59, -10.11, -3.81], ["Al", 13.68, -9.1, 6.38], ["Al", 13.63, -6.98, -7.04], ["Al", 13.56, -6.21, -3.25], ["Al", 1.22, -8.53, -2.18], ["Al", 1.37, -7.8, 1.67], ["Al", 13.63, -6.47, 5.95], ["Al", 1.46, -5.3, -5.33], ["Al", 13.52, -3.14, 0.13], ["Al", 1.24, -4.65, -1.51], ["Al", 13.49, -3.53, 2.75], ["Al", 13.68, -0.33, -0.3], ["Al", 1.51, -1.86, -1.88], ["Al", 4.22, -8.03, -11.42], ["Os", 4.06, -11.17, -8.3], ["Os", 13.61, 3.02, 2.89], ["Os", 4.16, -18.17, -5.64], ["Os", 2.77, -15.96, -6.59], ["Os", 4.17, -15.07, -2.32], ["Os", 2.76, -13.28, -7.15], ["Os", 2.79, -12.8, -3.39], ["Os", 2.8, -13.08, -0.72], ["Os", 4.1, -11.57, 0.97], ["Os", 2.74, -12.44, 3.05], ["Os", 4.1, -10.81, 4.75], ["Os", 3.84, -8.51, -2.12], ["Os", 2.73, -9.83, 2.61], ["Os", 4.12, -5.44, -5.21], ["Os", 2.44, -6.29, -3.09], ["Os", 4.07, -5.03, 1.05], ["Os", 2.88, -6.16, 3.28], ["Os", 6.8, -11.29, -8.05], ["Os", 4.21, -14.21, 1.44], ["Os", 2.67, -3.58, -3.63], ["Os", 4.07, -1.92, -1.97], ["Os", 2.76, -0.18, -0.28], ["Os", 6.87, -18.21, -5.66], ["Os", 6.81, -14.37, -5.24], ["Os", 5.38, -13.32, -7.14], ["Os", 5.53, -12.75, -3.26], ["Os", 6.85, -11.55, 0.79], ["Os", 5.42, -12.47, 3.06], ["Os", 6.83, -10.89, 4.71], ["Os", 6.93, -8.63, -8.63], ["Os", 5.41, -9.61, -6.42], ["Os", 5.55, -9.96, -3.78], ["Os", 5.38, -9.43, 0.02], ["Os", 5.58, -6.51, -9.36], ["Os", 6.93, -5.55, -5.04], ["Os", 5.39, -6.7, -0.56], ["Os", 6.77, -5.07, 1.05], ["Os", 9.59, -11.38, -8.17], ["Os", 5.45, -3.7, -3.53], ["Os", 5.45, -2.92, 0.18], ["Os", 6.88, -1.37, 1.78], ["Os", 5.48, -3.39, 2.82], ["Os", 9.63, -8.64, -8.71], ["Os", 5.44, -0.18, -0.24], ["Os", 6.88, 1.42, 1.37], ["Os", 8.21, -16.57, -3.94], ["Os", 9.72, -14.79, -2.35], ["Os", 8.39, -12.53, -3.46], ["Os", 9.59, -11.54, 0.9], ["Os", 8.14, -12.49, 2.98], ["Os", 9.45, -8.08, -4.88], ["Os", 9.63, -8.43, -2.12], ["Os", 8.19, -9.42, -0.11], ["Os", 8.16, -9.87, 2.55], ["Os", 9.61, -8.23, 4.22], ["Os", 8.09, -8.99, 6.43], ["Os", 9.67, -4.77, -7.9], ["Os", 8.26, -7.0, -7.06], ["Os", 8.17, -6.69, -0.64], ["Os", 9.51, -5.19, 1.09], ["Os", 8.14, -6.16, 3.16], ["Os", 9.52, -4.5, 4.89], ["Os", 8.2, -3.02, -6.25], ["Os", 8.23, -2.99, 0.12], ["Os", 9.51, -1.29, 1.81], ["Os", 8.15, -3.53, 2.79], ["Os", 12.3, -8.62, -8.6], ["Os", 8.14, -0.27, -0.25], ["Os", 9.55, 1.43, 1.41], ["Os", 10.95, -16.52, -3.99], ["Os", 12.37, -14.6, -2.52], ["Os", 12.51, -11.27, -1.61], ["Os", 10.89, -12.58, 3.29], ["Os", 10.95, -9.63, -6.57], ["Os", 11.05, -10.12, -3.85], ["Os", 12.2, -8.29, 4.35], ["Os", 14.96, -14.37, -5.2], ["Os", 11.01, -6.54, -9.62], ["Os", 10.93, -7.03, -7.03], ["Os", 12.41, -5.38, -5.48], ["Os", 10.91, -6.26, -3.3], ["Os", 12.23, -4.47, -1.58], ["Os", 12.14, -5.18, 1.18], ["Os", 12.32, -4.19, 4.9], ["Os", 14.95, -11.61, -5.4], ["Os", 12.32, -1.57, -4.61], ["Os", 12.28, -1.33, 1.58], ["Os", 10.91, 0.3, 3.42], ["Os", 13.69, -16.52, -4.04], ["Os", 13.79, -12.61, 3.22], ["Os", 14.92, -8.43, -2.32], ["Os", 13.56, -9.42, -0.08], ["Os", 1.41, -11.08, -1.71], ["Os", 13.67, -9.89, 2.57], ["Os", 1.39, -11.54, 0.91], ["Os", 1.4, -10.81, 4.77], ["Os", 15.27, -5.4, -5.5], ["Os", 14.98, -4.71, -1.6], ["Os", 13.52, -6.76, -0.6], ["Os", 13.6, -6.1, 3.32], ["Os", 4.15, -15.08, -8.7], ["Os", 13.78, -3.25, -6.43], ["Os", 15.15, -1.39, -4.78], ["Os", 13.78, -3.63, -3.79], ["Os", 1.35, -5.35, 1.09], ["Os", 13.75, 0.3, 3.46]]}, "notes_on_the_results": {"doubts": ["In the relaxation up to 18% of a cell's atoms on sites moved by over 0.6 Å, so the lattice has partly rebuilt itself, and the name says only how it began.", "A cell changed its shape by 10%, which a film's surroundings might not allow."]}, "run_times": ["relaxations with the learned potential PET-MAD, and not DFT, 4 runs (212 atoms): 28 to 159 s each on 4 vCPUs (AMD EPYC).", "PBEsol relaxation, in VASP, 4 runs (212 atoms): 1,136 to 4,920 s each on 32 vCPUs (AMD EPYC, Intel Xeon).", "r²SCAN single point with optical matrix elements, in VASP, 6 runs (212 atoms): 2,227 to 13,057 s each on 32 vCPUs (AMD EPYC, Intel Xeon).", "PBEsol single point with optical matrix elements, in VASP, 6 runs (212 atoms): 1,222 to 6,429 s each on 32 vCPUs (AMD EPYC, Intel Xeon).", "LDA single point with optical matrix elements, in VASP, 6 runs (212 atoms): 1,393 to 5,936 s each on 32 vCPUs (AMD EPYC, Intel Xeon)."]}